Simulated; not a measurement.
{"material": "amorphous Al₂O₃", "defect": "Cr in place of Al", "method": "These results are calculated by density functional theory, in the hybrid HSE06 unless a key names another functional. The film is modelled by 6 periodic cells, with no surface, which were chosen from 8 for a low energy and a wide gap. First the learned potential PET-MAD-S 1.6 quenched them from the melt at about 60 K/ps, with springs to keep hot anions from pairing. r²SCAN then aged each by keeping whichever of over 100 local disturbances lowered it, and r²SCAN+rVV10 relaxed it to zero stress. Plain r²SCAN then relaxed its atoms once more. Each site is a random Al atom of a cell. The film only relaxes about the defect, and isn't melted or annealed with it, so an impurity that was there during growth may be bonded otherwise. Our plane-wave PAW DFT code relaxed each charge at fixed volume and spin, first in r²SCAN (500 eV) from distorted starts and from the neighbouring charges' structures, and then in HSE06 (450 eV) from the best of those, and at some sites also from the bond that two holes make in the cell with nothing added, at the k-point (¼, ¼, ¼), with Γ too for the band edges. Spin–orbit coupling and zero-point motion are left out. Charged cells have Kumagai and Oba's correction, and vertical levels that of Gake et al., both in our own code, with the film's dielectric constants from perturbation theory in r²SCAN, at Γ in one to three of its cells. A carrier that is trapped away from the defect gets a point charge of its own, even in a neutral cell. Where such a neutral has one pair and no spin, the defect's point charge is shifted by the dipole of the ions' moves. With a distant carrier the correction is rough, and can be off by more than the error stated below.", "known_error": "In our tests, mostly on vacancies, H and main-group guests in oxides and nitrides, a site's thermodynamic level in HSE06 moved by 0.05 eV in VASP at the same structures (root mean square), by 0.2 in a cell four times as large, and by 0.2 with 60% more starts, which moved a mean of six sites by 0.1. Most hardly moved, and a few by 1 eV or more. Those starts moved HSE06's vertical levels by 0.4 eV, and formation energies in both HSE06 and r²SCAN by 0.2, apart from two sites in Si₃N₄. Where we compared them, HSE06's gaps of such cells lay from about 1.5 eV under measured ones (SiO₂ and AlN) to about 1 over (Nb₂O₅), so whether a level near an edge is in a real film's gap isn't settled.", "check_against_measurements": "In HSE06, eleven vertical levels in amorphous oxides were 0.9 eV from measured absorption, photoemission and detrapping energies (root mean square), which misses our bar of 0.6, though an absorption also has the attraction that these leave out. The error in a change was 1.2 eV, against 2.1 for predicting none. HSE06's thermodynamic levels in two silicate glasses failed against redox potentials in melts: under 80% of pairs were in order, and changes were worse than predicting none. A melt compensates each charge and these cells don't, and the errors follow the defect's charge, by about 1 eV for each unit.", "definitions": "A level is the Fermi level at which two relaxed charges are equal in energy, whatever barrier lies between them. A vertical level keeps the atoms of its first charge, and has no attraction between electron and hole. Each method's edges are its own highest filled and lowest empty levels of the same cell with nothing added. They can be tail states, and they and the film's own traps can lie on the miscoordinated atoms that a fast quench leaves. U is the level at which a charge gains an electron less that at which it loses one. It is given only at sites where every carrier is on or beside the defect, and the spin on the Cr changes in both steps with no bond between anions made or broken, so its mean needn't be the difference of the mean levels. A carrier counts as spread if under about half of it lies in a sphere of 15 atoms' volume. So small a cell can't hold a shallow, hydrogen-like state. A state with no unpaired electron is spin-restricted. Each method has its own state of each charge, which is the lowest that it found before any correction, except that one with a spread carrier has to be 0.7 eV lower to count, and one with a carrier trapped elsewhere 0.5 eV. Charges that weren't tried can be lower, as the film itself can trap further carriers. A bond is any contact within 0.45 Å of the covalent radii's sum that no third atom bridges at over 80°. But two cations, or two anions, that have two N or O neighbours in common count as bonded only if they share a filled orbital near the gap. Formation energies have the Fermi level at the method's own valence edge, and exchange atoms with bcc Cr and fcc Al. They leave out what the glass itself gained, where undoing the defect shows a gain. If the Cr held all the change, its formal valence would be the charge plus 3. An atom's spin or share is that in its Voronoi cell. Where a state lists contacts between the film's cations, two that have an N or O neighbour in common appear only if they share a filled orbital near the gap. A real bond can be missing from that list.", "charges_tried": ["+3", "+2", "+1", "0", "−1"], "site": "2 of 6", "place_angstrom": [1.73, 3.21, 9.79], "bonds_of_the_Al_that_was_there_in_r2scan": "O at 1.83, O at 1.83, O at 1.89, O at 1.92, O at 1.95, O at 2.18 Å", "the_host_cells_atoms_by_number_of_bonds_in_r2scan": {"Al": {"4": 15, "5": 23, "6": 6}, "O": {"3": 53, "4": 13}}, "structure_before_relaxing_made_from_the_r2scan_host": {"lattice_angstrom": [[10.613, 0.201, -0.081], [0.205, 10.437, 0.081], [-0.082, 0.079, 10.507]], "positions_angstrom": {"Al1": [0.09, 1.56, 0.84], "Al2": [10.36, 4.73, 2.03], "Al3": [6.08, 9.12, 5.41], "Al4": [9.08, 7.19, 0.72], "Al5": [10.92, 10.19, 6.19], "Al6": [1.1, 4.56, 4.69], "Al7": [6.62, 8.23, 0.24], "Al8": [9.06, 8.56, 5.36], "Al9": [1.17, 6.33, 0.69], "Al10": [4.14, 3.89, 6.07], "Al11": [7.08, 5.2, 1.77], "Al12": [8.58, 2.74, 2.85], "Al13": [2.58, 0.48, 10.49], "Al14": [9.51, 4.34, 10.03], "Al15": [2.22, 7.5, 3.26], "Al16": [2.23, 0.08, 2.8], "Al17": [2.49, 2.92, 2.47], "Al18": [5.13, 1.25, 6.06], "Al19": [7.21, 7.86, 8.08], "Al20": [0.53, 5.56, 7.91], "Al21": [8.42, 10.6, 7.16], "Al22": [7.7, 0.56, 4.2], "Al23": [4.94, 3.39, 0.65], "Al24": [4.23, 6.46, 1.15], "Al25": [4.42, 6.78, 4.52], "Al26": [8.57, 10.39, 1.24], "Al27": [3.4, 0.84, 7.99], "Al28": [3.11, 9.39, 5.75], "Al29": [7.22, 7.48, 3.51], "Al30": [3.38, 5.25, 9.05], "Al31": [4.31, 8.61, 8.99], "Al32": [5.32, 0.55, 1.58], "Al33": [9.28, 2.84, 5.79], "Al34": [1.35, 7.0, 5.89], "Al35": [0.6, 8.96, 0.97], "Al36": [8.89, 1.88, 8.99], "Al37": [0.77, 8.59, 8.83], "Al38": [8.07, 4.79, 7.88], "Al39": [5.87, 0.5, 9.29], "Al40": [1.98, 2.05, 5.36], "Al41": [5.67, 2.74, 3.42], "Al42": [5.21, 6.2, 7.2], "Al43": [8.29, 5.3, 4.63], "O44": [8.32, 8.74, 7.01], "O45": [2.55, 9.13, 3.89], "O46": [5.61, 7.96, 4.1], "O47": [4.9, 7.86, 0.37], "O48": [7.68, 9.16, 4.2], "O49": [2.32, 1.61, 3.64], "O50": [1.3, 4.11, 2.92], "O51": [4.42, 4.56, 7.69], "O52": [2.65, 3.84, 5.13], "O53": [8.09, 3.51, 9.12], "O54": [4.93, 5.49, 5.53], "O55": [3.56, 0.18, 1.6], "O56": [6.92, 5.65, 3.52], "O57": [7.93, 7.68, 9.81], "O58": [6.89, 6.04, 7.9], "O59": [4.64, 10.19, 5.4], "O60": [0.76, 0.08, 1.77], "O61": [8.58, 7.0, 4.72], "O62": [9.1, 1.82, 7.19], "O63": [3.36, 1.94, 6.51], "O64": [9.35, 4.43, 3.54], "O65": [6.83, 9.94, 0.89], "O66": [7.57, 0.63, 8.7], "O67": [8.4, 4.39, 6.17], "O68": [5.33, 2.82, 5.15], "O69": [6.1, 9.01, 8.99], "O70": [10.71, 7.76, 10.08], "O71": [4.14, 6.87, 8.51], "O72": [3.13, 7.54, 5.64], "O73": [3.75, 6.57, 2.88], "O74": [10.49, 2.8, 9.6], "O75": [10.85, 8.54, 5.49], "O76": [1.85, 2.16, 0.93], "O77": [9.48, 8.92, 1.32], "O78": [8.15, 2.31, 4.53], "O79": [1.4, 6.33, 4.22], "O80": [1.78, 4.55, 8.55], "O81": [2.77, 6.14, 10.64], "O82": [0.5, 5.4, 6.19], "O83": [0.35, 2.83, 5.37], "O84": [1.73, 7.82, 1.67], "O85": [5.88, 7.9, 6.69], "O86": [1.59, 0.27, 5.76], "O87": [7.36, 7.29, 1.71], "O88": [10.36, 6.49, 1.81], "O89": [0.6, 4.6, 0.35], "O90": [8.48, 0.91, 2.59], "O91": [5.16, 1.19, 7.84], "O92": [9.6, 5.42, 8.55], "O93": [9.32, 0.88, 0.03], "O94": [9.36, 10.47, 5.44], "O95": [4.26, 3.12, 2.33], "O96": [1.21, 7.22, 7.77], "O97": [6.96, 3.41, 2.33], "O98": [9.81, 3.02, 1.61], "O99": [6.74, 0.37, 5.86], "O100": [2.28, 1.61, 9.1], "O101": [5.49, 5.13, 0.93], "O102": [5.94, 1.0, 3.18], "O103": [5.6, 1.76, 0.26], "O104": [8.56, 5.19, 0.74], "O105": [3.3, 9.5, 7.62], "O106": [3.5, 3.78, 10.14], "O107": [4.25, 10.33, 9.73], "O108": [1.6, 9.6, 10.1], "O109": [10.49, 9.99, 7.86], "Cr110": [1.73, 3.21, 9.79]}}, "gap_in_hse06_ev": 5.55, "gap_in_r2scan_ev": 4.45, "levels": [{"charges": "+3/+2", "above_valence_edge_in_hse06_ev": 0.68, "below_conduction_edge_in_hse06_ev": 4.87, "above_valence_edge_in_r2scan_ev": -0.76, "notes_on_hse06": ["Here a carrier lies mainly on the film's atoms beyond the defect's first neighbours at charge +3, in a trap that the film has anyway or that the defect made."]}, {"charges": "+2/+1", "above_valence_edge_in_hse06_ev": 0.08, "below_conduction_edge_in_hse06_ev": 5.48, "above_valence_edge_in_r2scan_ev": -0.24}, {"charges": "+1/0", "above_valence_edge_in_hse06_ev": 1.0, "below_conduction_edge_in_hse06_ev": 4.55, "above_valence_edge_in_r2scan_ev": 0.63}, {"charges": "0/−1", "above_valence_edge_in_hse06_ev": 5.07, "below_conduction_edge_in_hse06_ev": 0.48, "above_valence_edge_in_r2scan_ev": 4.54}, {"charges": "+3/+1", "above_valence_edge_in_hse06_ev": 0.38, "below_conduction_edge_in_hse06_ev": 5.17, "above_valence_edge_in_r2scan_ev": -0.5, "notes_on_hse06": ["Here a carrier lies mainly on the film's atoms beyond the defect's first neighbours at charge +3, in a trap that the film has anyway or that the defect made."]}], "vertical_levels": [{"from_charge": "+2", "to_charge": "+1", "above_valence_edge_in_hse06_ev": 1.48, "below_conduction_edge_in_hse06_ev": 4.07}, {"from_charge": "+1", "to_charge": "0", "above_valence_edge_in_hse06_ev": 2.19, "below_conduction_edge_in_hse06_ev": 3.37}, {"from_charge": "0", "to_charge": "+1", "above_valence_edge_in_hse06_ev": -0.08, "below_conduction_edge_in_hse06_ev": 5.63, "notes_on_hse06": ["Here it lies within the valence band."]}, {"from_charge": "−1", "to_charge": "0", "above_valence_edge_in_hse06_ev": 3.07, "below_conduction_edge_in_hse06_ev": 2.48}], "u_by_charge_in_hse06_ev": {"+1": 0.93, "0": 4.07}, "states_in_hse06": [{"charge": "+3", "unpaired_electrons": 2, "carriers": "some trapped elsewhere in the film", "lowest_of_the_charges_tried_at_fermi_levels": "below 0.38 eV", "formation_energy_in_r2scan_ev": 2.77, "correction_included_in_hse06_ev": 2.08, "bonds_of_the_added_Cr": "O at 1.82, O at 1.82, O at 1.91, O at 1.92, O at 1.96, O at 2.13 Å", "new_bonds_between_anions": ["O69–O85 at 1.45 Å"], "atoms_with_most_spin": [{"atom": "Cr110", "spin": 1.99}], "trapped_pairs": [{"what": "two holes, in a new bond", "mainly_on": [{"atom": "O69", "from_the_added_atom_angstrom": 6.7, "bonds": "O at 1.45, Al at 1.83, Al at 1.87 Å"}, {"atom": "O85", "from_the_added_atom_angstrom": 7.0, "bonds": "O at 1.45, Al at 1.89, Al at 2.10 Å"}]}], "other_minima": [{"uncorrected_energy_over_this_in_hse06_ev": 0.58, "unpaired_electrons": 2}], "unpaired_electrons_tried_in_either_method": [0, 2], "starts": {"HSE06": 2, "r²SCAN": 15}, "largest_force_ev_per_angstrom": 0.022, "relaxed_positions_of_atoms_that_moved_over_0.15_angstrom": {"Al3": [6.06, 9.27, 5.31], "Al7": [6.62, 8.24, 0.55], "Al13": [2.77, 0.17, 10.45], "Al17": [2.52, 3.03, 2.6], "Al19": [7.49, 7.72, 8.21], "Al39": [5.83, 0.91, 9.29], "O46": [5.63, 7.91, 4.26], "O47": [4.97, 7.86, 0.23], "O57": [7.81, 7.86, 9.91], "O60": [0.98, 0.11, 1.45], "O69": [5.91, 8.63, 8.05], "O76": [1.78, 2.43, 1.04], "O85": [5.72, 8.06, 6.72], "O91": [5.1, 1.37, 7.8], "O98": [9.73, 3.08, 1.46], "O100": [2.39, 1.5, 9.28], "O107": [4.53, 10.24, 9.65], "O108": [1.89, 9.3, 9.99]}}, {"charge": "+2", "unpaired_electrons": 1, "carriers": "on or beside the defect", "formation_energy_in_r2scan_ev": 2.0, "correction_included_in_hse06_ev": 1.03, "bonds_of_the_added_Cr": "O at 1.60, O at 1.83, O at 1.83, O at 1.84, O at 1.95, O at 2.34 Å", "atoms_with_most_spin": [{"atom": "Cr110", "spin": 1.16}, {"atom": "O100", "spin": -0.14, "from_the_added_atom_angstrom": 1.6, "bonds": "Cr at 1.60, Al at 1.87 Å"}], "other_minima": [{"uncorrected_energy_over_this_in_hse06_ev": -0.19, "unpaired_electrons": 3, "carriers": "some trapped elsewhere in the film"}, {"uncorrected_energy_over_this_in_hse06_ev": -0.14, "unpaired_electrons": 3, "carriers": "some trapped elsewhere in the film"}, {"uncorrected_energy_over_this_in_hse06_ev": 0.91, "unpaired_electrons": 1, "carriers": "some trapped elsewhere in the film"}], "unpaired_electrons_tried_in_either_method": [1, 3], "starts": {"HSE06": 4, "r²SCAN": 17}, "largest_force_ev_per_angstrom": 0.021, "relaxed_positions_of_atoms_that_moved_over_0.15_angstrom": {"Al6": [0.88, 4.57, 4.62], "Al12": [8.62, 2.58, 2.75], "Al13": [2.52, 0.26, 10.77], "Al17": [2.82, 3.26, 3.24], "Al41": [5.88, 2.78, 3.48], "O52": [2.71, 3.84, 4.95], "O55": [3.65, 0.09, 1.73], "O56": [7.05, 5.57, 3.49], "O60": [0.92, 0.04, 1.73], "O64": [9.71, 4.6, 3.72], "O76": [1.92, 1.87, 0.52], "O95": [4.4, 3.17, 2.46], "O98": [9.94, 2.98, 1.71], "O100": [2.04, 1.92, 8.54], "O107": [4.04, 10.5, 9.7], "Cr110": [1.76, 3.09, 9.59]}}, {"charge": "+1", "unpaired_electrons": 2, "carriers": "on or beside the defect", "lowest_of_the_charges_tried_at_fermi_levels": "above 0.38 eV and below 1.00 eV", "formation_energy_in_r2scan_ev": 1.76, "correction_included_in_hse06_ev": 0.33, "bonds_of_the_added_Cr": "O at 1.83, O at 1.84, O at 1.88, O at 1.93, O at 2.00, O at 2.04 Å", "atoms_with_most_spin": [{"atom": "Cr110", "spin": 2.0}], "other_minima": [{"uncorrected_energy_over_this_in_hse06_ev": 0.45, "unpaired_electrons": 4, "carriers": "some trapped elsewhere in the film"}], "unpaired_electrons_tried_in_either_method": [0, 2, 4], "starts": {"HSE06": 2, "r²SCAN": 13}, "largest_force_ev_per_angstrom": 0.045}, {"charge": "0", "unpaired_electrons": 3, "carriers": "on or beside the defect", "lowest_of_the_charges_tried_at_fermi_levels": "above 1.00 eV and below 5.07 eV", "formation_energy_in_r2scan_ev": 2.38, "bonds_of_the_added_Cr": "O at 1.93, O at 1.93, O at 1.96, O at 1.97, O at 2.01, O at 2.10 Å", "atoms_with_most_spin": [{"atom": "Cr110", "spin": 2.81}], "unpaired_electrons_tried_in_either_method": [1, 3], "starts": {"HSE06": 1, "r²SCAN": 10}, "largest_force_ev_per_angstrom": 0.036}, {"charge": "−1", "unpaired_electrons": 4, "carriers": "on or beside the defect", "lowest_of_the_charges_tried_at_fermi_levels": "above 5.07 eV", "formation_energy_in_r2scan_ev": 6.93, "correction_included_in_hse06_ev": 0.14, "bonds_of_the_added_Cr": "O at 1.95, O at 2.00, O at 2.03, O at 2.07, O at 2.30, O at 2.46 Å", "atoms_with_most_spin": [{"atom": "Cr110", "spin": 3.65}], "unpaired_electrons_tried_in_either_method": [0, 2, 4], "starts": {"HSE06": 1, "r²SCAN": 12}, "largest_force_ev_per_angstrom": 0.01, "relaxed_positions_of_atoms_that_moved_over_0.15_angstrom": {"Al20": [0.48, 5.71, 7.88], "O76": [1.89, 1.97, 0.99], "O80": [1.83, 4.92, 8.48], "O96": [1.1, 7.37, 7.68], "O100": [2.21, 1.36, 9.04], "O106": [3.65, 3.76, 9.97], "Cr110": [1.75, 3.2, 9.51]}}]}